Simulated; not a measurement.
{"formula": "LiBa2ReN4", "space_group": "P2_1/m", "property": "relaxed structure and formation energy", "method": {"name": "r²SCAN", "program": "dft", "known_error": "On compounds other than oxides and halides in our tests, it missed measured formation enthalpies by 0.06 eV per atom and volumes by 1.6% on average. Its competing phases and elements may have used any of our builds. Put on one zero, their energies agreed within 0.13 meV per atom in nine of ten, but about one magnetic run in fifty ended in another state."}, "notes": ["The values with spin–orbit coupling rest on a further run, with no atom moved. All the others leave it out.", "The hull is built from a list of measured and predicted phases of these elements, in the same method. Most of those were relaxed by a learned potential and then loosely by DFT, which in a few left the potential's cell as it was.", "In our tests the cohesive energies of 22 transition metals missed by 0.4 eV per atom on average, and a compound carries its elements' errors in proportion.", "A label such as Ba1 counts that element's sites, in the structure's order.", "The formation energy is relative to bcc Li, bcc Ba, hcp Re and N₂ molecules.", "Our list of phases has no other structure of this formula, so none was compared.", "The gap in r²SCAN is typically 20 to 30% too narrow, by our tests."], "structure": {"cell": {"a": 6.54, "b": 6.002, "c": 7.485, "beta": 109.71}, "sites": [["Li", "2e", 0.15, 0.25, 0.3644], ["Ba", "2e", 0.6912, 0.25, 0.4217], ["Ba", "2e", 0.7647, 0.25, 0.946], ["Re", "2e", 0.2073, 0.25, 0.7861], ["N", "2e", 0.3727, 0.25, 0.0337], ["N", "2e", 0.3793, 0.25, 0.6343], ["N", "4f", 0.032, 0.0077, 0.7347]], "relaxed_in": "r²SCAN", "before_relaxation": {"source": "a calculated one from the Materials Project", "space_group": "P2_1/m", "cell": {"a": 6.591, "b": 6.065, "c": 7.594, "beta": 109.89}, "sites": [["Li", "2e", 0.1487, 0.25, 0.3695], ["Ba", "2e", 0.6892, 0.25, 0.4204], ["Ba", "2e", 0.7659, 0.25, 0.9478], ["Re", "2e", 0.2084, 0.25, 0.7856], ["N", "2e", 0.3747, 0.25, 0.033], ["N", "2e", 0.3818, 0.25, 0.6349], ["N", "4f", 0.0319, 0.0073, 0.734]]}}, "values": {"formation_energy_eV_per_atom": -1.005, "energy_above_hull_meV_per_atom": 0, "cohesive_energy_eV_per_atom": 5.05, "band_gap_eV": 2.19, "gap_is_direct": true, "least_direct_gap_eV": 2.19, "density_g_per_cm3": 6.29, "volume_Å3_per_atom": 17.28, "magnetic_order": "none", "formation_energy_with_spin_orbit_eV_per_atom": -0.997, "band_gap_with_spin_orbit_eV": 2.19, "least_direct_gap_with_spin_orbit_eV": 2.19, "dimensions_of_bonding": 3, "is_polar": false, "nearest_neighbours_Å": {"Re–N": 1.8, "Li–N": 1.94, "Ba–N": 2.78}, "neighbours": {"Li": "3 N (2 at 1.94 and 1 at 2.07 Å) [LiN₃, with angles of 106 and 121°]", "Ba1 and Ba2": "8 N at 2.78 to 3.15 Å", "Re": "4 N (1 at 1.80, 2 at 1.81 and 1 at 1.85 Å) [ReN₄ tetrahedron]", "N1": "1 Re at 1.80 Å and 4 Ba (1 at 2.85, 1 at 2.95 and 2 at 3.15 Å)", "N2 and N3": "1 Re at 1.81 to 1.85 Å, 1 Li at 1.94 to 2.07 Å and 4 Ba at 2.78 to 3.09 Å"}, "shortest_distances_of_other_pairs_Å": {"Li–Re": 3.05, "Li–Ba": 3.17, "Ba–Re": 3.43, "Ba–Ba": 3.75}, "lowest_mixture_of_other_formulas": [{"formula": "Ba3ReN4", "space_group": "Pbca", "share_of_atoms": 0.667, "formation_energy_eV_per_atom": -0.973, "structure_is_by_analogy": true}, {"formula": "Li5ReN4", "space_group": "Pmmn", "share_of_atoms": 0.208, "formation_energy_eV_per_atom": -0.795, "structure_is_from": "the Materials Project"}, {"formula": "LiReN2", "space_group": "P6_3/mmc", "share_of_atoms": 0.083, "formation_energy_eV_per_atom": -0.665, "structure_is_from": "our own calculations"}, {"formula": "N2", "space_group": "Pa-3", "share_of_atoms": 0.042, "formation_energy_eV_per_atom": -0.016, "structure_is_from": "the Materials Project"}], "energy_above_that_mixture_meV_per_atom": -134}, "notes_on_the_results": {"notes": ["DFT reaches this structure both by itself and after a learned potential has taken the relaxation's first steps. No distortion of lower symmetry was looked for, except any that an order of spins or orbitals brings, so the crystal may be unstable against one.", "Through its 3 N, Li shares edges with 4 Ba, and corners with 4 Ba and 3 Re. Through its 8 N, Ba1 shares faces with 2 Ba, edges with 3 Li, 6 Ba and 3 Re, and corners with 1 Li, 6 Ba and 2 Re. Through its 8 N, Ba2 shares faces with 2 Ba, edges with 1 Li, 6 Ba and 4 Re, and corners with 3 Li and 6 Ba. Through its 4 N, Re shares edges with 7 Ba, and corners with 3 Li and 2 Ba.", "The relaxed crystal is itself among the listed phases, one from the Materials Project, and the Materials Project or the COD lists a sample in its space group.", "No moments survive from a start with parallel spins.", "The band gap is direct, at Γ. The valence bands are as high at a point near k = (0.32, 0, −0.25), to within 0.01 eV. Here k is in the reciprocal axes of the conventional cell."]}, "run_times": {"relaxation_and_ground_state": ["r²SCAN single point, 3 runs (16 atoms): from 8 s (24 k-points) to 13 s (36 k-points, spin-polarised) on 4 vCPUs (AMD EPYC), summing to 33 s.", "r²SCAN single point (16 atoms, 150 k-points): 9 s on 16 vCPUs (AMD EPYC).", "r²SCAN relaxation (16 atoms, 36 k-points, 7 steps): 12 s on 16 vCPUs (AMD EPYC).", "r²SCAN relaxation (16 atoms, 24 k-points, 5 steps): 12 s on 4 vCPUs (AMD EPYC).", "r²SCAN single point with band energies (16 atoms, 36 k-points, bands at 100 k-points): 10 s on 16 vCPUs (AMD EPYC).", "r²SCAN single point with band energies (16 atoms, 36 k-points, bands at 21 k-points): 11 s on 4 vCPUs (AMD EPYC).", "r²SCAN+SOC single point with band energies (16 atoms, 24 k-points, bands at 12 k-points): 9 s on 16 vCPUs (AMD EPYC).", "Together these used 14 vCPU-minutes."]}}